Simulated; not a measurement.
{"formula": "SrAsSe3", "space_group": "P2_1/c", "property": "spin–orbit splittings at the band edges", "method": {"name": "r²SCAN with spin–orbit coupling", "program": "dft", "known_error": "In our tests on 11 semiconductors with no atom heavier than tellurium, r²SCAN's split-off energies were typically 5% under the measured ones (in Carrier and Wei, arXiv:cond-mat/0403409), while its gaps are usually too narrow, and its spin splittings have had only one test against measurement (Sakano et al., arXiv:1205.3005)."}, "notes": ["The bands, and so the gap, were made self-consistent with spin–orbit coupling, with no atom moved.", "The crystal has an inversion, which with time reversal keeps every level twofold, so no band's spins are split.", "Coordinates of k are in the reciprocal axes of the conventional cell.", "The remaining notes are on the crystal's structure and ground state.", "The gap in r²SCAN+rVV10 is typically 20 to 30% too narrow, by our tests."], "caution": "The crystal's structure or ground state is in some doubt; see the notes after the results.", "structure": {"cell": {"a": 7.15, "b": 7.925, "c": 11.93, "beta": 124.54}, "sites": [["Sr", "4e", 0.2142, 0.1125, 0.2521], ["As", "4e", 0.1375, 0.6118, 0.07], ["Se", "4e", 0.1046, 0.1867, 0.9411], ["Se", "4e", 0.2872, 0.7081, 0.9533], ["Se", "4e", 0.3939, 0.0107, 0.7782]], "relaxed_in": "r²SCAN+rVV10", "starting_structure": "a calculated one from the Alexandria database"}, "values": {"r²SCAN_gap_without_the_coupling_eV": 1.81, "r²SCAN_gap_with_the_coupling_eV": 1.8, "valence_top_at": "near k = (0.33, 0, −0.24)", "conduction_bottom_at": "zone-boundary point k = (0.5, 0, 0)", "valence_spin_splitting_meV": 0, "valence_spin_splitting_coefficient_α_eV_Å": 0, "conduction_spin_splitting_meV": 0, "conduction_spin_splitting_coefficient_α_eV_Å": 0}, "ground_state": {"method": "r²SCAN+rVV10", "program": "dft", "energy_above_hull_meV_per_atom": 13, "magnetic_order": "none"}, "notes_on_the_results": {"notes": ["Without the coupling, neither edge is a threefold level that lies clear of the other bands, so no split-off energy is given.", "The remaining notes are on the crystal's structure and ground state.", "The crystal lies 13 meV per atom above another structure of this formula, one built by analogy with a form of SrSbSe₃, in space group P2_12_12_1."]}, "run_times": {"this_property": ["r²SCAN single point (20 atoms, 24 k-points): 25 s on 4 vCPUs (AMD EPYC).", "r²SCAN single point (20 atoms, 72 k-points): 17 s on 16 vCPUs (AMD EPYC).", "r²SCAN single point with band energies, 3 runs (20 atoms, 24 k-points): from 17 s (bands at 30 k-points) to 27 s (bands at 36 k-points) on 16 vCPUs (AMD EPYC), summing to 67 s.", "r²SCAN+SOC single point with band energies (20 atoms, 24 k-points, with a search for the band edges over many further k-points): 25 s on 16 vCPUs (AMD EPYC).", "Together these used 31 vCPU-minutes."]}}